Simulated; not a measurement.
{"formula": "KNaPdCl6", "space_group": "P312", "property": "relaxed structure and formation energy", "method": {"name": "r²SCAN+rVV10", "program": "dft"}, "notes": ["A learned potential took the relaxation's first steps, and DFT finished it. No distortion of lower symmetry was looked for, except any that an order of spins or orbitals brings, so the crystal may be unstable against one.", "The hull is built from a list of measured and predicted phases of these elements, in the same method. Most of those were relaxed by a learned potential and then loosely by DFT, which in a few left the potential's cell as it was.", "In our tests the cohesive energies of 22 transition metals missed by 0.4 eV per atom on average, and a compound carries its elements' errors in proportion.", "The formation energy is relative to bcc K, bcc Na, fcc Pd (ferromagnetic in r²SCAN+rVV10, unlike the real metal; the moments lower that metal by about 10 meV per Pd atom) and Cl₂ molecules.", "Our list of phases has no other structure of this formula, so none was compared.", "In our tests on compounds of Rh, Ir, Pd, Pt or Au with oxygen or a halogen, the gap in r²SCAN+rVV10 was typically 30 to 50% narrower than HSE06's, which may itself be too wide."], "values": {"formation_energy_eV_per_atom": -1.317, "energy_above_hull_meV_per_atom": 78, "cohesive_energy_eV_per_atom": 2.91, "band_gap_eV": 1.75, "gap_is_direct": false, "least_direct_gap_eV": 1.82, "density_g_per_cm3": 2.54, "volume_Å3_per_atom": 27.68, "magnetic_order": "none", "dimensions_of_bonding": 3, "is_polar": false, "nearest_neighbours_Å": {"Pd–Cl": 2.33, "Na–Cl": 2.73, "K–Cl": 3.08}, "neighbours": {"K": "6 Cl at 3.08 Å [KCl₆ octahedron, angles 86 to 100°]", "Na": "6 Cl at 2.73 Å [NaCl₆ octahedron, angles 73 to 97°]", "Pd": "6 Cl at 2.33 Å [PdCl₆ octahedron]", "Cl": "1 Pd at 2.33 Å, 1 Na at 2.73 Å and 1 K at 3.08 Å"}, "shortest_distances_of_other_pairs_Å": {"Na–Pd": 3.86}, "lowest_mixture_of_other_formulas": [{"formula": "K2PdCl6", "space_group": "Fm-3m", "share_of_atoms": 0.5, "formation_energy_eV_per_atom": -1.465, "structure_is_from": "the Materials Project"}, {"formula": "Na2PdCl6", "space_group": "P2_1/c", "share_of_atoms": 0.5, "formation_energy_eV_per_atom": -1.325, "structure_is_from": "Alexandria"}], "energy_above_that_mixture_meV_per_atom": 78}, "structure": {"cell": {"a": 6.687, "c": 6.433}, "sites": [["K", "1a", 0, 0, 0], ["Na", "1d", "1/3", "2/3", 0.5], ["Pd", "1f", "2/3", "1/3", 0.5], ["Cl", "6l", 0.3887, 0.0457, 0.7111]], "relaxed_in": "r²SCAN+rVV10", "before_relaxation": {"source": "a calculated one from the Alexandria database", "space_group": "P312", "cell": {"a": 6.861, "c": 6.648}, "sites": [["K", "1a", 0, 0, 0], ["Na", "1d", "1/3", "2/3", 0.5], ["Pd", "1f", "2/3", "1/3", 0.5], ["Cl", "6l", 0.3925, 0.0492, 0.7057]]}}, "notes_on_the_results": {"notes": ["Through its 6 Cl, Na shares edges with 3 Pd. Through its 6 Cl, Pd shares edges with 3 Na. That count leaves out K.", "No moments survive from a start with parallel spins.", "The band gap is indirect, from M to a point near k = (0.67, −0.33, 0.29). The least direct gap lies at a point near k = (0.67, −0.33, 0.11). Here k is in the reciprocal axes of the conventional cell."], "on_the_method": {"known_error": "On compounds with a large volume per atom in our tests, it missed measured formation enthalpies by 0.06 eV per atom and volumes by 1.7% on average. Its competing phases and elements may have used any of our builds. Put on one zero, their energies agreed within 0.13 meV per atom in nine of ten, but about one magnetic run in fifty ended in another state."}}, "run_times": {"relaxation_and_ground_state": ["The learned potential PET-MAD, first guess at the structure, which DFT may not use (9 atoms): 9 s on 4 vCPUs (Intel Xeon).", "r²SCAN+rVV10 single point, 2 runs (9 atoms): 16 s (4×4×4 k-mesh, spin-polarised) and 24 s (192 k-points) on 4 vCPUs (Intel Xeon).", "r²SCAN+rVV10 relaxation (9 atoms, 4×4×4 k-mesh, 5 steps): 23 s on 4 vCPUs (Intel Xeon).", "r²SCAN+rVV10 single point with band energies, 2 runs (9 atoms, 4×4×4 k-mesh): 13 s (bands at 43 k-points) and 25 s (bands at 48 k-points) on 4 vCPUs (Intel Xeon).", "Together these used 7.3 vCPU-minutes."]}}